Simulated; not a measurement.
{"property": "XPS core-level shifts at a defect", "host": "wurtzite GaN", "formula": "GaN", "space_group": "P6_3mc", "defect": "Li on a site of Ga next to S on a site of N", "symbol": "Li_Ga–S_N(-1)", "charge": -1, "series": ["Core-level shifts of S in wurtzite GaN", "Core-level shifts of Li in wurtzite GaN", "Core-level shifts of the host's atoms around a guest on a site of Ga next to S on a site of N in wurtzite GaN"], "method": "Every value is calculated by DFT, and not measured, in the plane-wave PAW program VASP 6.6.1. The cell has 156 sites, on a lattice from r²SCAN in our DFT code, with one mean-value k-point, a cutoff of 410 eV, a finer grid for the density than usual and the PAW files Ga_d_GW, Li_GW, N and S_GW. The start is the lowest state of this charge in an earlier search of many sites, shapes and spins, in r²SCAN and HSE06. Its relaxation is in the meta-GGA r²SCAN, as a closed shell. That state's bonds, charges and core levels are used to choose at most three atoms, within 5.5 Å of the defect. On that structure, r²SCAN, the screened hybrid HSE06 and the GGA PBEsol give each one's binding energy as the difference of two total energies (ΔSCF), without and with a whole core hole. Its electron leaves the cell, the valence electrons relax, and the atoms and the other core electrons are held. The hole has no spin, and there is no spin–orbit coupling. Such an energy holds a constant of the PAW file, so only its shift is given, from a reference in the same supercell. Our own code aligns each cell with the perfect one by its far atoms' core levels, and takes out the potential of a charged defect's images, as Kumagai and Oba's point charges (Phys. Rev. B 89, 195205) in the crystal's calculated static permittivity. Bader charges are from critic2, with the smooth valence density summed in the whole density's basins, so they can differ from all-electron ones. The warm-ups start from neutral atoms' density, which in a charged cell draws a harmless warning from VASP's mixer (BRMIX).", "definitions": "A positive shift is to a higher binding energy. It's that between two peaks of one sample, with one Fermi level, in the limit of few defects. A defect that moves the Fermi level also moves all the peaks together, which isn't counted. A charged defect's own potential is counted, with no screening by free carriers or by a nearby defect of the other sign. The initial-state part is from the Kohn–Sham core level in the ground state, and the screening part is the rest, which is negative where the electrons screen the hole better than at the reference. The final state is the one that an SCF with a closed shell reached, and there are no satellites, widths or intensities. Few atoms lie beside a dilute defect, so a shift doesn't show that its peak could be seen. A small v is a vacancy.", "lab_check": "This method missed its lab check, whose mark was a mean miss of 25%. On 36 shifts of a host's atom with one or two known bonds changed, r²SCAN's mean miss was 0.63 eV, or 56% of the measured shifts' mean size (59% in HSE06 and 52% in PBEsol). Of the 34 that were measured at 0.3 eV or more, it gave 33 the right sign and 1 almost no shift, but it gave the smaller shift of Si–H in silicon the wrong sign. All are lines of O, C, Si, Ge or As, so no metal's line was checked, and none was measured at a lone defect in a bulk crystal. They are of the same bond at a surface, at an interface or in a film, where its strain, screening and charge differ. Our shift was too large in 13 of the 14 where our defect was charged (mostly O–H), and too small in 15 of the 22 where it was neutral. On 6 shifts between two forms of a guest, mostly in heavily doped or implanted samples, r²SCAN's mean miss was 2.55 eV (89%), with every sign right. Most of that miss is from two shifts in SiO₂ between forms of opposite charge, which it made about 2.5 times too large.", "known_error": "In our tests in r²SCAN, a cell about twice as large moved 35 shifts at 16 charged defects by a mean 0.02 eV (1.5% of their mean size) and at most 0.08, and 12 shifts at 6 neutral ones by a mean 0.04 eV (6%) and at most 0.15, at a deep defect in silicon. A cutoff of 600 eV with harder PAW files for the light elements moved 20 shifts by a mean 0.01 eV (0.7%). Like atoms' core levels in the perfect cells differ by up to 0.04 eV, and mostly by under 0.01, so a shift of under 0.1 eV means little. Searching 61 defects again, with three times the random moves, found a lower state at 7 of their 183 stable charges (4%).", "notes": ["In our tests on a few gas molecules, the frozen core of this PAW file for S made S 2p shifts about 6% larger than all-electron ΔSCF's in PySCF."], "lines": [{"line": "S 2p", "atom": "S1", "which": "the defect's own S", "neighbours_in_r²SCAN": "1 Li at 2.22 Å and 3 Ga at 2.22 to 2.23 Å", "Bader_charge_in_r²SCAN_e": -1.03, "against": "the line of S_N(+1) in the same crystal", "shift_eV": {"r²SCAN": -1.36, "HSE06": -1.38, "PBEsol": -1.31}, "agreement_between_methods": "The three methods agree on the sign. They span 0.07 eV, or 5% of their mean size.", "parts_in_r²SCAN_eV": {"initial_state": -1.43, "screening": 0.07}, "alignment_and_images_included_in_r²SCAN_eV": -0.75, "reference_sites_in_r²SCAN": [{"neighbours": "4 Ga at 2.25 to 2.27 Å", "Bader_charge_e": -1.02}]}, {"line": "Li 1s", "atom": "Li2", "which": "the defect's own Li", "neighbours_in_r²SCAN": "3 N at 1.96 to 1.97 Å and 1 S at 2.22 Å", "Bader_charge_in_r²SCAN_e": 0.82, "against": "the line of Li_Ga(-2) in the same crystal", "shift_eV": {"r²SCAN": 0.52, "HSE06": 0.53, "PBEsol": 0.5}, "agreement_between_methods": "The three methods agree on the sign. They span 0.03 eV, or 6% of their mean size.", "parts_in_r²SCAN_eV": {"initial_state": 0.69, "screening": -0.17}, "alignment_and_images_included_in_r²SCAN_eV": 0.4, "reference_sites_in_r²SCAN": [{"neighbours": "4 N at 2.03 to 2.04 Å", "Bader_charge_e": 0.83}]}, {"line": "Ga 2p", "atom": "Ga6", "which": "the Ga whose bonds the defect changes most, or one of several such, which is on or near a site of its own, 2.2 Å from the nearest part of the defect", "neighbours_in_r²SCAN": "3 N at 1.92 to 1.93 Å and 1 S at 2.22 Å", "Bader_charge_in_r²SCAN_e": 1.54, "against": "the line of Ga in the perfect crystal", "shift_eV": {"r²SCAN": -0.07, "HSE06": -0.07, "PBEsol": -0.08}, "agreement_between_methods": "The three methods agree that it's within 0.1 eV of zero. They span 0.01 eV.", "parts_in_r²SCAN_eV": {"initial_state": 0.05, "screening": -0.12}, "alignment_and_images_included_in_r²SCAN_eV": -0.33, "reference_sites_in_r²SCAN": [{"neighbours": "4 N at 1.95 Å", "Bader_charge_e": 1.61}]}], "structure_in_r²SCAN": {"shape": "One S lies on a 4-fold site of N, with 1 Li at 2.22 Å and 3 Ga at 2.22 to 2.23 Å. One Li lies 0.42 Å from a 4-fold site of Ga, with 3 N at 1.96 to 1.97 Å and 1 S at 2.22 Å. Those two atoms are 2.22 Å apart.", "largest_force_eV_per_Å": 0.02, "triplet_above_the_closed_shell_at_this_structure_and_k_point_eV": 3.02, "nearest_and_most_shifted_atoms": {"columns": "atom, x, y and z (Å from the defect's middle), Bader charge (e), and initial-state shift (eV; Ga 2p, Li 1s, N 1s and S 2p) from its own site in the perfect crystal, or for one of the defect's own atoms from its reference", "rows": ["S1 0.906 -0.521 -0.375 -1.03 -1.43", "Li2 -0.906 0.521 0.376 +0.82 +0.69", "N3 -2.270 -0.634 -0.440 -1.65 -1.50", "N4 -0.581 2.281 -0.437 -1.65 -1.50", "N5 -0.582 0.333 2.309 -1.65 -1.48", "Ga6 2.791 0.434 0.313 +1.54 +0.05", "Ga7 1.017 -2.633 0.310 +1.54 +0.05", "Ga8 1.010 -0.583 -2.606 +1.55 +0.03", "Ga9 -2.146 3.094 0.219 +1.60 -0.64", "Ga10 -3.757 0.310 0.219 +1.60 -0.64", "Ga11 -0.569 2.145 2.821 +1.61 -0.64", "Ga12 -2.145 -0.583 2.823 +1.61 -0.64", "Ga13 -0.573 2.166 -2.321 +1.61 -0.61", "Ga14 -2.167 -2.391 0.226 +1.62 -0.60", "Ga15 -2.166 -0.586 -2.324 +1.61 -0.61", "Ga16 0.992 -0.576 2.804 +1.62 -0.51"]}, "references": {"Li_Ga(-2)": "One Li lies on a 4-fold site of Ga, with 4 N at 2.03 to 2.04 Å.", "S_N(+1)": "One S lies on a 4-fold site of N, with 4 Ga at 2.25 to 2.27 Å."}, "primitive_cell_Å": ["3.1839 0.0000 0.0000", "-1.5920 2.7574 0.0000", "0.0000 0.0000 5.1846"], "supercell_matrix": [[3, -1, 1], [-2, -3, 2], [1, -2, -2]], "nearest_image_Å": 12.6}, "run_times": ["r²SCAN relaxation in VASP, with core levels and a triplet's single point, 3 runs (156 atoms): 1,032 to 1,635 s each on 16 vCPUs (AMD EPYC, Intel Xeon).", "r²SCAN relaxation of the perfect cell in VASP, with core levels (156 atoms): 701 s on 16 vCPUs (AMD EPYC).", "r²SCAN single point in VASP, and its Bader charges in critic2, 4 runs (156 atoms): 447 to 605 s each on 16 vCPUs (AMD EPYC, Intel Xeon).", "r²SCAN single points without a core hole and with each, in VASP, from a semilocal warm-up, 5 runs (156 atoms): 970 to 2,303 s each on 16 vCPUs (AMD EPYC).", "HSE06 single point without a core hole, in VASP, from a semilocal warm-up, 4 runs (156 atoms): 2,561 to 3,318 s each on 16 vCPUs (AMD EPYC, Intel Xeon).", "HSE06 single point with a core hole, in VASP, from a semilocal warm-up, 7 runs (156 atoms): 1,786 to 3,499 s each on 16 vCPUs (AMD EPYC, Intel Xeon).", "PBEsol single points without a core hole and with each, in VASP, from a semilocal warm-up, 5 runs (156 atoms): 486 to 1,037 s each on 16 vCPUs (AMD EPYC).", "PBEsol single point without a core hole, in VASP, from a semilocal warm-up (156 atoms): 181 s on 16 vCPUs (Intel Xeon)."]}